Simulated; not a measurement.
{"formula": "Cu2ZnSiS4", "space_group": "I-42m", "property": "point defect", "of": {"defect": "Al on Zn's site"}, "method": {"name": "HSE06 supercell at one k-point, with the atoms held where r²SCAN left them after a search in PBEsol, and corrected for its size", "program": "VASP 6.6.1, with our DFT code for the band gap and the permittivities, and pydefect 0.10.1 for the correction"}, "notes": ["Charges from +1 to −1 were calculated, in a supercell of 48 atoms whose images lie 9.8 Å apart. There, at one mean-value k-point, away from Γ, VASP relaxed twelve defect structures with PBEsol, and then, with r²SCAN, the best at each charge that the defect held. A relaxation stops, often at its first step in the second functional, once it is predicted to gain under 4 meV more in the first or 8 meV in the second, and that gain is counted. One that runs out of steps may have up to 50 meV left. The size correction (after Kumagai and Oba) uses a static permittivity of 8.4 to 9.4 by axis.", "Only the nearest neighbours are listed, so longer bonds may be left out.", "The remaining notes are on the crystal's structure and ground state.", "r²SCAN puts Cu's and Ag's filled d levels too high, so such a compound's gap is typically 0.6 to 1.1 eV too narrow, and can close."], "caution": "Some of these results are doubtful; see the notes after them.", "values": {"host_band_gap_eV": 2.54, "stable_charges": [1, 0, -1], "transition_levels": [{"charges": "+1/0", "above_valence_band_eV": 2.33, "below_conduction_band_eV": 0.21}, {"charges": "0/-1", "above_valence_band_eV": 2.48, "below_conduction_band_eV": 0.06}]}, "structure": {"cell": {"a": 5.225, "c": 10.486}, "sites": [["Cu", "4d", 0, 0.5, 0.25], ["Zn", "2a", 0, 0, 0], ["Si", "2b", 0, 0, 0.5], ["S", "8i", 0.2333, 0.2333, 0.3772]], "relaxed_in": "r²SCAN", "starting_structure": "a calculated one from the Alexandria database"}, "ground_state": {"method": "r²SCAN", "program": "our DFT code", "energy_above_hull_meV_per_atom": 0, "magnetic_order": "none"}, "notes_on_the_results": {"notes": ["VASP then ran HSE06 on three of the defect's structures and on the perfect cell, with the atoms held. Those are the states that were stable in r²SCAN or might become so, and the hybrid hasn't tested any other charge. The valence-band top is the perfect cell's highest level, moved by r²SCAN's step from its k-point to the true top, and the gap of 2.5 eV is HSE06's by our DFT code.", "As the Fermi level rises through the gap, the defect's charge goes from +1 to 0, then −1. (+1/0) lies 2.33 eV above the valence-band top and 0.21 eV below the conduction-band bottom. (0/−1) lies 2.48 eV above the valence-band top and 0.06 eV below the conduction-band bottom.", "Counting from the valence-band top, the study from r²SCAN's energies, in the same gap, has (+1/0) at 2.29 eV; (0/−1) at 2.42 eV.", "At a charge of +1, it has 4 S at 2.30 Å, where Zn had 4 S at 2.35 Å. At a charge of 0, with one unpaired electron and 65% of the atoms' spin on one Al, two Si and one Zn, it has 4 S at 2.25 to 2.34 Å, where Zn had 4 S at 2.35 Å. At a charge of −1, it has 3 S at 2.27 to 2.37 Å and 1 Si at 2.42 Å, where Zn had 4 S at 2.35 Å (of which 1 S is now 2.88 Å away), and lies 0.8 Å off the site.", "The charge 0 is stable by only 0.07 eV, which is within this method's error, so it may not be stable at all. The level (0/−1) lies so near the conduction-band bottom that the charge −1 may not be stable. HSE06 often makes so wide a gap too narrow, by a few tenths of an eV or, in the widest, by over 2 eV, so levels may lie further from one edge or both than is given, and one just inside the true gap may be missed.", "Another form of this crystal is 4 meV per atom lower, so this one may be unstable to a distortion that this supercell can't hold."], "on_the_method": {"known_error": "Twenty donors' levels were 0.13 eV from measured ones on average, but the eight deeper than 0.1 eV were 0.3 off and the worst 1.2."}}, "run_times": {"this_property": ["Our DFT code, r²SCAN single point (8 atoms, 75 k-points): 6 s on 4 vCPUs (AMD EPYC).", "Our DFT code, HSE06 single point with band energies (8 atoms, 75 k-points, bands at 3 k-points): 46 s on 16 vCPUs (AMD EPYC).", "Our DFT code, r²SCAN single point with band energies (8 atoms, 147 k-points, bands at 4 k-points): 6 s on 4 vCPUs (AMD EPYC).", "Our DFT code, r²SCAN DFPT Γ-point phonons, permittivity and Born charges with their ground state (8 atoms, 5×5×5 k-mesh, further k-points of its own for the field's response): 24 s on 16 vCPUs (AMD EPYC).", "pydefect, finite-size charge corrections, 19 runs: 2 to 3 s each on 4 vCPUs, summing to 39 s.", "Its runs, timed or not, include those on the perfect crystal, and the semilocal search for the defect's structures."]}}